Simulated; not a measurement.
{"formula": "C13H14Cl2N2Zn", "space_group": "P2_1/m", "property": "effective masses", "method": {"name": "r²SCAN+rVV10 without spin–orbit coupling or phonons, as the bare bands' conductivity masses, averaged over each edge's carriers at 300 K", "program": "The DFT code and BoltzTraP2 26.3.1", "known_error": "We have no test on bands as narrow as its holes', whose masses depend strongly on the functional, and whose real carriers often hop as small polarons, while in our tests the electrons' masses of 12 semiconductors were 8% off HSE06's."}, "notes": ["A carrier's mass is the harmonic mean over directions.", "The distance to the next band is the least at one k-point, among the states within 0.1 eV of the edge.", "A density-of-states mass gives the effective density of states at 300 K, and can lie under the conductivity mass where a band isn't parabolic.", "Values are capped at 50 mₑ. A heavier mass is only rough, and the interpolation's noise can make it far too light.", "Coordinates of k are in the reciprocal axes of the conventional cell.", "The remaining notes are on the crystal's structure and ground state.", "The gap in r²SCAN+rVV10 is typically 20 to 30% too narrow, by our tests."], "caution": "Some of these results are doubtful; see the notes after them.", "structure": {"cell": {"a": 5.029, "b": 12.761, "c": 10.31, "beta": 93.26}, "sites": [["N", "4f", 0.2572, 0.1177, 0.2383], ["H", "2e", 0.0278, 0.25, 0.8368], ["H", "2e", 0.8882, 0.25, 0.676], ["H", "4f", 0.032, 0.1454, 0.0681], ["H", "4f", 0.1807, 0.5794, 0.4489], ["H", "4f", 0.2697, 0.0058, 0.9055], ["H", "4f", 0.2883, 0.1546, 0.6037], ["H", "4f", 0.4174, 0.1485, 0.7672], ["H", "4f", 0.4604, 0.079, 0.41], ["Zn", "2e", 0.4751, 0.25, 0.2182], ["C", "2e", 0.0767, 0.25, 0.7347], ["C", "4f", 0.0583, 0.094, 0.1515], ["C", "4f", 0.0694, 0.0555, 0.7251], ["C", "4f", 0.1089, 0.5092, 0.8333], ["C", "4f", 0.1412, 0.5306, 0.3638], ["C", "4f", 0.2341, 0.151, 0.7051], ["C", "4f", 0.2969, 0.056, 0.343], ["Cl", "2e", 0.5574, 0.25, 0.007], ["Cl", "2e", 0.7689, 0.25, 0.3899]], "relaxed_in": "r²SCAN+rVV10", "starting_structure": "a measured one from the Crystallography Open Database"}, "values": {"electron_mass_mₑ": 1.9, "electron_masses_by_direction_mₑ": {"along b": 1.0, "along a": 1.7, "normal to the ab plane": "over 50"}, "electron_density_of_states_mass_mₑ": 2.7, "effective_density_of_conduction_states_at_300_K_per_cm3": 1.1e+20, "conduction_bottom_at": "Γ", "distance_to_the_next_conduction_band_eV": 0.1, "hole_mass_mₑ": 22, "hole_masses_by_direction_mₑ": {"at 3° from a": 14, "along b": 25, "at 3° from the normal to the ab plane": 34}, "hole_density_of_states_mass_mₑ": 17, "effective_density_of_valence_states_at_300_K_per_cm3": 1.7e+21, "valence_top_at": "zone-boundary point k = (0.5, 0, 0)", "distance_to_the_next_valence_band_eV": 0.0}, "ground_state": {"method": "r²SCAN+rVV10", "program": "dft", "energy_above_hull_meV_per_atom": 150, "magnetic_order": "none"}, "notes_on_the_results": {"notes": ["Electrons, whose edge lies at Γ: 1.00 mₑ along b, 1.69 along a and 52 normal to the ab plane, with a harmonic mean of 1.86. Their density-of-states mass, with all bands and valleys, is 2.66 mₑ. At the edge's own wavevector, the next band lies 0.20 eV higher. Among the states within 0.1 eV of the edge, that vertical distance falls to about 0.10 eV.", "The valence band comes within 0.02 eV of its top at Γ too.", "HSE06 puts a band edge in another valley, so the masses may differ from these.", "The interpolation failed our checks on a uniform k-mesh of 80 points, so these masses are from one of 216, with any finer points near the band edges.", "The remaining notes are on the crystal's structure and ground state.", "Its volume ends 7% smaller than in the measured structure from which it began. The calculation leaves out thermal and zero-point expansion."]}, "run_times": {"this_property": ["r²SCAN+rVV10 single point with band energies, 12 runs (64 atoms, 20 k-points): from 17 s (bands at 33 k-points) to 88 s (bands at 475 k-points) on 16 vCPUs (AMD EPYC), summing to 12 min.", "BoltzTraP2, band interpolation and Boltzmann transport (64 atoms, 17 bands, 448 irreducible k-points): 6 s on 4 vCPUs (AMD EPYC).", "BoltzTraP2, band interpolation and Boltzmann transport (64 atoms, 17 bands, 1,728 irreducible k-points): 57 s on 32 vCPUs (Intel Xeon).", "Together these used 3.8 vCPU-hours."]}}